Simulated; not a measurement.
{"defect": "one of the stack's own Si–Si bonds", "place": "0.7 Å into the Si₀.₅Ge₀.₅ from interface 2, relaxed Si₀.₅Ge₀.₅(001) under SiO₂", "stack": "SiO₂ on relaxed Si₀.₅Ge₀.₅(001)", "series": ["the bonds between two cations or two anions in one stack, in a stack of SiO₂ on relaxed Si₀.₅Ge₀.₅(001)", "one of the bonds at site 2 in a stack of SiO₂ on relaxed Si₀.₅Ge₀.₅(001), and in stacks of the same bonding, by the channel's share of Ge"], "model": "The clean cell has 212 atoms and is 11.1 × 11.1 Å in the plane. It repeats 18 Å of Si₀.₅Ge₀.₅ and 12 Å of amorphous SiO₂, with no vacuum. In the plane the Si₀.₅Ge₀.₅ has r²SCAN's lattice constant (a = 5.550 Å). The alloy is ordered, but its atoms that bond to the film's anions are all Si, and those that bear H are Ge. Its band edges are those of a 16-atom cell, which in r²SCAN lay within 0.06 eV (about 10% of the gap) of the mean of six random 64-atom ones. The film is one small, fully bonded network of about 2.2 g/cm³, which stands in for the glass. The channel's atoms with one, two and three bonds to O number 5, 2 and 1 at interface 1, and 4, 3 and 2 at interface 2. The cell is one of 48 networks that were annealed by switching bonds under a model of springs, with four H atoms on chosen sorts of site. The learned potential PET-MAD relaxed the lowest, and r²SCAN chose among eight for a low energy, a clean gap, a small field in the channel and a usual density. The cell was aged until 47 anneals and pushes with PET-MAD proposed nothing that r²SCAN put 0.01 eV lower. r²SCAN then relaxed its atoms and its period. A real interface has many local structures, and this is only one.", "method": "Plane-wave PAW DFT in our DFT code, with waves that fade out about a cutoff of 510 eV and end at 561, the one k-point (¼, ¼, ¼) and 0.01 eV of Gaussian smearing. The meta-GGA r²SCAN and the screened hybrid HSE06 each relaxed all the atoms, at a fixed lattice. The learned potential PET-MAD, which knows no charge, relaxed 44 starts near this site and proposed 10 forms. Rough neutral single points, and then the relaxed states' orbitals, suggested which charges could be stable with the Fermi level between about -1.6 and 2.5 eV on HSE06's scale below. No charge past ±4 was tried, nor past ±2 in a cell that differs from the clean one only by an O atom or an added H. r²SCAN relaxed the likeliest forms, and some that were built by rule, with the charge +2, +1 or 0. In each charge that it held, it also relaxed any new form among the lowest two that another learned potential found from those forms and 32 or more distortions. That search had two rounds, whose starts and forms are counted together, repeats included. The second had more and other distortions, and handed up to twice as many forms to r²SCAN. HSE06 relaxed the lowest of them and further starts, with the charge 0. Each charge's lowest state was then solved again, in every functional, with a free spin and a search for lower electronic states. A charge counts only if it stays at the defect. Its periodic images are removed by this study's own solution of Komsa and Pasquarello's model, with a Gaussian charge and a fitted dipole between layers of calculated permittivity, lined up at the far atoms. As a check, HSE06 relaxed each state again in a cell of twice the area, without that search. A layer's band edges are calculated apart, in the same functional on a k-mesh, and lined up by the potential at its inner atoms. They are the bulk material's, and lack a thin layer's confinement, though a monolayer's are those of the lone sheet. A crystal's have r²SCAN's shift from spin–orbit coupling, which nothing else has, and a glass's lie in the tails of its bands. No energy has vibrations or temperature.", "known_errors": "Against 10 measured levels of dangling bonds at Si and SiC under SiO₂, HSE06 was 0.58 eV off on average (28% of the gap). That failed our check, as it did no better between like cases than predicting no change. On Si its +1/0 levels were on average 0.31 eV too low (28%), and its 0/−1 levels 0.13 eV too high (12%). On SiC those of a C adatom over a second-layer C, which may not be the measured centre, were 2.01 eV too high (62%). Against 46 measured levels of main-group defects in bulk crystals, placed in the middle of such stacks' channels, HSE06 gave a value for 43, and was 0.13 eV off on average (7% of the gap). That missed our marks, but beat predicting no change between like cases. Against 24 measured levels of transition metals placed likewise, HSE06 was 0.18 eV off on average (13% of the gap). That passed our check. Against 9 measured levels in insulators, which are less surely assigned, HSE06 gave a value for 7, and was 0.54 eV off on average (8% of the insulator's calculated gap), mostly too low. That missed our marks, but beat predicting no change between like cases. Against 36 measured valence offsets at insulators, HSE06 was 0.73 eV off on average (36% of their size), mostly too low. That missed our marks, but beat predicting no change between like cases. HSE06's isotropic hyperfine couplings were a median of 22% from 9 measured ones. That missed our marks, but beat predicting no change between like cases. This stack's HSE06 barrier for electrons from Si₀.₅Ge₀.₅ into amorphous SiO₂, as a mean over its interfaces, is 0.82 eV (27%) under one laboratory's measurement. A 4×4 k-mesh moved r²SCAN's formation energies of seven defects by up to 0.03 eV (about 1%) in a stack on Si that is 12 Å wide, and a Si vacancy's by 0.18 eV (about 5%) in one of 11 Å. The search for forms had one round unless the method says two, and it can miss a lower one, above all in a glass. After one round, a harder search put some charge over 0.1 eV lower in r²SCAN in 18 of 70 random defects, by 0.55 eV on average (19% of those formation energies) and up to 1.3. After two, a third round did so in 8 of 50 others, by 0.47 eV on average (23% of those formation energies) and up to 1.0. A state with fewer than two unpaired electrons had our DFT code's light search for lower electronic states, and its standard one lowered none of 180 such states. In 139 defects, VASP's r²SCAN levels on the same structures differed by 0.02 eV on average (0.8% of the first layer's HSE06 gap).", "notes": ["The clean stack has this site as it stands, so the formation energies are only those of charging or reshaping it.", "Other charges were tried only in r²SCAN, which gave none that HSE06 took up. This cell can't show a shallow level."], "conventions": "Edges, levels and orbitals count from each functional's own valence edge of Si₀.₅Ge₀.₅, where that layer comes nearest to the defect. A formation energy has the Fermi level there. Atoms keep their numbers in the clean stack. The near atoms' places count from the defect's centre, with z across the layers. Each is at its periodic image nearest that, so a bond may cross the cell's edge. An IAO charge is an atom's charge in our DFT code's intrinsic atomic orbitals.", "the_site_in_the_clean_stack_in_HSE06": {"atoms": [{"atom": "Si2", "bonds_angstrom": ["O 1.658", "Si 2.384", "Ge 2.402", "Si 2.441"], "bond_angles_degrees": [99.6, 109.8, 110.7, 110.8, 111.4, 113.7], "iao_charge": 0.56}, {"atom": "Si7", "bonds_angstrom": ["O 1.681", "Si 2.325", "Si 2.349", "Si 2.441"], "bond_angles_degrees": [100.6, 105.7, 106.1, 107.1, 111.7, 125.4], "iao_charge": 0.49}]}, "band_edges_eV": {"HSE06": {"Si₀.₅Ge₀.₅": {"valence": 0.0, "conduction": 0.93}, "amorphous SiO₂": {"valence": -4.26, "conduction": 3.21}}, "HISS": {"Si₀.₅Ge₀.₅": {"valence": 0.0, "conduction": 1.18}, "amorphous SiO₂": {"valence": -4.79, "conduction": 3.76}}, "TASK": {"Si₀.₅Ge₀.₅": {"valence": 0.0, "conduction": 0.9}, "amorphous SiO₂": {"valence": -4.02, "conduction": 4.48}}, "r²SCAN": {"Si₀.₅Ge₀.₅": {"valence": 0.0, "conduction": 0.6}, "amorphous SiO₂": {"valence": -3.64, "conduction": 2.73}}, "G₀W₀ from HSE06, in the bulk crystal, on HSE06's scale, with no like correction to the defect's levels": {"known_error": "G₀W₀'s edges aren't shown to be better than the hybrids'. It has no vertex terms or vibrations, its gap of Si is 1.41 eV, or 26% over the 1.12 measured at room temperature, and a start from r²SCAN made seven crystals' gaps 6 to 15% narrower.", "Si₀.₅Ge₀.₅": {"valence": -0.55, "conduction": 0.62}}}, "lowest held charges as the Fermi level rises through the gap of Si₀.₅Ge₀.₅": {"HSE06": ["0"], "HISS": ["0"], "TASK": ["0"], "r²SCAN": ["0"]}, "charge_states": [{"charge": "0", "formation_energy_eV": {"HSE06": 0.0, "HISS": 0.0, "r²SCAN": 0.0}, "in_HSE06": {"net_spin_moment_mu_B": 0, "atoms": [{"atom": "Si2", "bonds_angstrom": {"O168": 1.658, "Si12": 2.384, "Ge13": 2.402, "Si7": 2.441}, "bond_angles_degrees": [99.6, 109.8, 110.7, 110.9, 111.4, 113.6], "iao_charge": 0.56, "iao_charge_in_the_clean_stack": 0.56}, {"atom": "Si7", "bonds_angstrom": {"O180": 1.681, "Si16": 2.325, "Si15": 2.349, "Si2": 2.441}, "bond_angles_degrees": [100.5, 105.7, 106.1, 107.1, 111.7, 125.4], "iao_charge": 0.49, "iao_charge_in_the_clean_stack": 0.49}], "distances_across_the_defect_angstrom": {"Si2–Si7": 2.44}, "largest_move_of_a_host_atom_angstrom": {"within 5 Å": 0.0, "beyond": 0.0}, "included_correction_for_periodic_images_eV": 0.0, "near_atoms_angstrom": {"Si7": [0.96, 0.75, 0.02], "Si2": [-0.96, -0.75, -0.02], "O180": [1.72, 0.62, -1.47], "O168": [-1.31, -1.17, -1.58], "Ge13": [-0.03, -2.62, 1.18], "Si15": [0.19, 2.76, 0.98], "Si16": [2.54, 0.1, 1.6], "Si12": [-2.8, 0.2, 1.15], "Si126": [2.25, -0.78, -2.15], "Si138": [-0.57, -1.02, -3.01], "Ge20": [-1.43, 1.64, 2.49], "O161": [0.98, -1.46, -2.85], "Si21": [1.28, -1.38, 2.81], "O157": [2.87, -1.73, -0.98], "O194": [-0.76, 0.52, -3.47], "O111": [-0.29, 3.64, -0.32], "Si6": [3.86, -1.09, 0.18], "Ge3": [-3.98, 1.77, -0.24], "O163": [4.77, 0.01, -0.6]}}, "change of HSE06's formation energy in a cell of twice the area, eV": 0.0}], "charges_tried_and_not_held": {"r²SCAN": {"+2": "a hole lay in the stack's own filled states, wholly or in part", "+1": "a hole lay in the stack's own filled states, wholly or in part"}}, "run_times": ["r²SCAN relaxation in our DFT code, 8 runs (212 atoms): 49 to 341 s each on 16 vCPUs (AMD EPYC, Intel Xeon, Intel Xeon 6975P-C).", "search of the defect's forms with the learned potential PET-MAD, 2 runs (212 atoms): 248 to 356 s each on 16 vCPUs (AMD EPYC).", "r²SCAN single point with a search for lower states in our DFT code, 2 runs (212 atoms): 140 to 142 s each on 16 vCPUs (AMD EPYC).", "r²SCAN rough single points on the proposed forms in our DFT code, 2 runs (212 atoms): 27 to 225 s each on 16 vCPUs (Intel Xeon).", "relaxations with a learned potential, and not DFT, 2 runs (212 atoms): 5 to 11 s each on one shared H100.", "HSE06 relaxation in our DFT code, 2 runs (212 atoms): 324 to 384 s each on 16 vCPUs (AMD EPYC).", "HSE06 single point with a search for lower states in our DFT code (212 atoms): 36 s on one H100.", "HSE06 single point with a search for lower states in our DFT code (212 atoms): 656 s on 32 vCPUs (Intel Xeon).", "HISS single point with a search for lower states in our DFT code (212 atoms): 631 s on 32 vCPUs (AMD EPYC).", "HISS single point with a search for lower states in our DFT code (212 atoms): 56 s on one H200.", "TASK single point with a search for lower states in our DFT code, 2 runs (212 atoms): 108 to 552 s each on 16 vCPUs (AMD EPYC, Intel Xeon).", "HSE06 relaxation in our DFT code (424 atoms): 531 s on 60 vCPUs (AMD EPYC).", "HSE06 relaxation in our DFT code (424 atoms): 25 s on one H100."]}